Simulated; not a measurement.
{"formula": "Tl3Ba2NpTe6", "space_group": "C2/m", "property": "Bader charges", "method": {"name": "r²SCAN+rVV10, with Bader's analysis of the density", "program": "our DFT code", "known_error": "In our tests on over 100 crystals, our DFT code's and VASP's mean charges of an element differed by 0.01 e in the median, and by about 0.3 e at most, in perchlorates, where our DFT code's match a calculation with all the electrons."}, "notes": ["A Bader charge is not an oxidation state: in a salt it's usually smaller, and in an alloy it also counts how the atoms share the space.", "Our own script averages the atoms' charges, and gives any maximum of the density on a bond between two like atoms of a non-metal or metalloid to those atoms.", "Electrons between the atoms, as in an electride, count as an atom's unless the density has a maximum there.", "The values leave out spin–orbit coupling.", "The remaining notes are on the crystal's structure and ground state.", "A partly filled 5f shell has several states in r²SCAN, and a calculation can end in one that is up to 0.1 eV per atom above the lowest, with another gap and another ranking of the magnetic orders. In our tests, r²SCAN's volumes for metals with moments on uranium, plutonium or americium ran from 6% too small to 15% too large.", "The ground state's moments on neptunium are the spins alone, without the orbital moments that spin–orbit coupling brings. The real moments on neptunium, and their order, may be quite different, and in many such metals they vanish.", "The ground state's band edges weren't searched for again with spin–orbit coupling, so its gap with that may be too wide. The ground state's two gaps alone don't show whether spin–orbit coupling has inverted the bands.", "r²SCAN+rVV10 can give a metal moments that are too large, or that the real one lacks, and can choose the wrong order."], "caution": "The crystal's structure or ground state is in some doubt; see the notes after the results.", "values": {"mean_charges_e": {"Tl": 0.47, "Ba": 1.39, "Np": 1.68, "Te": -0.98}, "mean_basin_volumes_Å3": {"Tl": 32.8, "Ba": 29.3, "Np": 22.7, "Te": 46.6}}, "structure": {"cell": {"a": 8.362, "b": 14.351, "c": 8.124, "beta": 109.61}, "sites": [["Tl", "2a", 0, 0, 0], ["Tl", "4g", 0, 0.3318, 0], ["Ba", "4h", 0, 0.1643, 0.5], ["Np", "2d", 0, 0.5, 0.5], ["Te", "4i", 0.2847, 0, 0.7429], ["Te", "8j", 0.2249, 0.3506, 0.733]], "relaxed_in": "r²SCAN+rVV10", "starting_structure": "a calculated one from the Alexandria database"}, "ground_state": {"method": "r²SCAN+rVV10", "program": "our DFT code", "energy_above_hull_meV_per_atom": 92, "magnetic_order": "antiferromagnetic"}, "notes_on_the_results": {"notes": ["The remaining notes are on the crystal's structure and ground state.", "The ground state's Fermi level lies about 0.2 eV below a gap of about 0.6 eV, with 2 holes between them for every 24 atoms. DFT can miss strong correlation in the 5f bands of neptunium, so the real states at the Fermi level may be quite different."]}, "run_times": {"this_property": ["Our DFT code, r²SCAN+rVV10 single point with Bader charges, with its SCF unconverged (24 atoms, 108 k-points, spin-polarised): 11 min on 16 vCPUs (Intel Xeon).", "Our DFT code, r²SCAN+rVV10 single point with Bader charges (24 atoms, 108 k-points, spin-polarised): 14 min on 32 vCPUs (Intel Xeon).", "Together these used 10 vCPU-hours."]}}